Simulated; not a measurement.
{"formula": "La2GeSe", "space_group": "P4/mmm", "property": "orbital make-up of the electronic states", "method": {"name": "r²SCAN+rVV10, with Löwdin's projections of the states", "program": "our DFT code", "known_error": "In our tests on 61 crystals, our DFT code and VASP agreed within 0.05 eV on a centre and 1 point on a share nine times in ten, but another choice of orbitals often changes a share by 10 to 60% of itself, and typically moves a centre by 0.1 eV, or by 0.3 for an early metal's d and 0.7 for a metal's p."}, "notes": ["Our DFT code projects the states on free atoms' orbitals, made orthogonal by Löwdin's method, and our own script averages over energy, so counts and shares are approximate.", "A shell's centre is the mean energy of the middle 80% of its filled states, over all its element's atoms, and its marks are the means around their 10% and 90% points. Its count includes its share of the bonds, so a formally empty shell has one too.", "Energies are from the Fermi level, and states are counted down to −12 eV, or −17 for La 5d, Ge 4s, Ge 4p and Se 4p. A shell may have gaps between its marks, so its centre is a mean and needn't be a level. Weight in a distant band can pull a mark far out, and the centre too.", "Densities of states are of both spins, and are converged to about 5%, except beside narrow peaks and in dips. Those at the Fermi level are averaged over about 0.1 eV, so beside a steep edge they take in its tail.", "The rest of the states lies in shells that aren't named, such as most elements' outer s, or in no orbital, as between the atoms. Most metals' empty p shells aren't projected on, so their neighbours' counts and shares take in part of that weight.", "The d shell of La is wide enough to take in part of the neighbours' states, so its weight in the filled states and at the Fermi level can be too high.", "The f shell of La is empty in the free atom, so its count is mixed in from other states, and its weight in the filled states and at the Fermi level depends much on the projection.", "These states are calculated without spin–orbit coupling, which would split Se 4p."], "values": {"filled_shells": {"La 5d": {"electrons_per_atom": 2.0, "centre_eV": null, "lower_mark_eV": null, "upper_mark_eV": -0.6}, "La 4f": {"electrons_per_atom": 0.1, "centre_eV": -1.75, "lower_mark_eV": -4.5, "upper_mark_eV": -0.3}, "Ge 4s": {"electrons_per_atom": 1.4, "centre_eV": -7.4, "lower_mark_eV": -7.8, "upper_mark_eV": -6.7}, "Ge 4p": {"electrons_per_atom": 3.0, "centre_eV": -1.17, "lower_mark_eV": -2.8, "upper_mark_eV": -0.5}, "Se 4p": {"electrons_per_atom": 4.5, "centre_eV": -3.8, "lower_mark_eV": -4.5, "upper_mark_eV": -3.2}}, "states_at_the_fermi_level_per_eV_per_atom": 0.23, "mean_states_per_eV_per_atom_in_ranges_from_the_fermi_level": {"−1.5 to 0 eV": 0.73, "−0.3 to 0 eV": 0.22, "0 to 0.3 eV": 0.26, "0 to 1.5 eV": 0.51}, "shares_at_the_fermi_level_percent": {"La 5d": 47, "Ge 4p": 37, "La 4f": 10, "Se 4p": 2, "the rest": 4}, "states_at_the_fermi_level_per_eV_per_atom_of_its_element": {"La 5d": 0.22, "La 4f": 0.047, "Ge 4s": 0.003, "Ge 4p": 0.34, "Se 4p": 0.017}}, "structure": {"cell": {"a": 4.365, "c": 6.151}, "sites": [["La", "1a", 0, 0, 0], ["La", "1d", 0.5, 0.5, 0.5], ["Ge", "1b", 0, 0, 0.5], ["Se", "1c", 0.5, 0.5, 0]], "relaxed_in": "r²SCAN+rVV10", "starting_structure": "a calculated one, made by putting other elements into a structure from the Materials Project or the Crystallography Open Database and relaxing it with the learned potential PET-OMat"}, "ground_state": {"method": "r²SCAN+rVV10", "program": "our DFT code", "energy_above_hull_meV_per_atom": 0, "magnetic_order": "none"}, "notes_on_the_results": {"notes": ["Part of La 5d lies far down, among the s bands, which pull its lower mark down to −7.7 eV, and can pull its centre too, which comes out at −2.36 eV, so neither is given as a value.", "Within 1.5 eV of the Fermi level the density of states, per eV and atom and averaged over about 0.1 eV, is highest (1.22) at −0.95 eV. It stays above half of that from −1.88 to −0.43 eV, which reaches beyond those 1.5 eV. Within 1.5 eV of the Fermi level it is lowest (0.21) at −0.05 eV."]}, "run_times": {"this_property": ["Our DFT code, r²SCAN+rVV10 single point with density of states (4 atoms, 384 k-points, 2,475-point k-mesh for the density of states): 28 s on 4 vCPUs (AMD EPYC)."]}}